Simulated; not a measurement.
{"formula": "Cu2Mn(PO4)2", "space_group": "P1", "property": "Bader charges", "method": {"name": "r²SCAN+U (U = 3 eV on Cu and 1.7 eV on Mn), with Bader's analysis of the density", "program": "our DFT code", "known_error": "In our tests on over 100 crystals, our DFT code's and VASP's mean charges of an element differed by 0.01 e in the median, and by about 0.3 e at most, in perchlorates, where our DFT code's match a calculation with all the electrons."}, "notes": ["Sites are numbered by element in the order of the structure's list, and are given only where an element's atoms differ by 0.05 e or more.", "A Bader charge is not an oxidation state: in a salt it's usually smaller, and in an alloy it also counts how the atoms share the space.", "Our own script averages the atoms' charges, and gives any maximum of the density on a bond between two like atoms of a non-metal or metalloid to those atoms.", "The remaining notes are on the crystal's structure and ground state.", "In our tests on ten oxides and oxychlorides of divalent Cu, the gap in r²SCAN with a U missed measured ones by 0.4 eV on average, and was from 1.0 too narrow to 0.4 too wide.", "r²SCAN+U can choose the wrong magnetic order, or give one to a crystal that really has none.", "Where Cu is beyond divalent, the gap and the moments can be false: r²SCAN with a U gave both to LaCuO₃, whose films are paramagnetic metals (Wang et al., arXiv:2504.07369, 2025)."], "caution": "The crystal's structure or ground state is in some doubt; see the notes after the results.", "values": {"mean_charges_e": {"Cu": 1.3, "Mn": 1.61, "P": 3.87, "O": -1.49}, "charges_of_unlike_sites_e": {"Cu1": 1.33, "Cu2": 1.28, "O1": -1.45, "O2": -1.55, "O3": -1.49, "O4": -1.49, "O5": -1.49, "O6": -1.5, "O7": -1.5, "O8": -1.48}, "mean_basin_volumes_Å3": {"Cu": 10.8, "Mn": 10.7, "P": 2.7, "O": 13.7}}, "structure": {"cell": {"a": 4.825, "b": 5.393, "c": 6.361, "alpha": 73.24, "beta": 86.8, "gamma": 68.95}, "sites": [["Cu", "1a", 0, 0, 0], ["Cu", "1a", 0.2663, 0.2384, 0.3133], ["Mn", "1a", 0.5604, 0.498, 0.625], ["P", "1a", 0.6364, 0.5651, 0.0959], ["P", "1a", 0.9091, 0.8893, 0.5337], ["O", "1a", 0.0421, 1.0056, 0.3127], ["O", "1a", 0.0973, 0.5889, 0.6429], ["O", "1a", 0.428, 0.8517, 0.9702], ["O", "1a", 0.5056, 0.4539, 0.3163], ["O", "1a", 0.5931, 0.9012, 0.481], ["O", "1a", 0.6647, 0.3579, 0.9615], ["O", "1a", 0.8966, 0.0771, 0.6806], ["O", "1a", 0.9417, 0.5736, 0.1443]], "relaxed_in": "r²SCAN+U (U = 3 eV on Cu and 1.7 eV on Mn)", "starting_structure": "a guess, made by putting other elements into another crystal's structure, and relaxing or resizing it with learned potentials"}, "ground_state": {"method": "r²SCAN+U", "program": "our DFT code", "energy_above_hull_meV_per_atom": 7, "magnetic_order": "antiferromagnetic"}, "notes_on_the_results": {"notes": ["The remaining notes are on the crystal's structure and ground state.", "In rougher runs, whose k-points may differ, another magnetic order lies only 2.4 meV per Cu or Mn atom above the one that is given, and has a gap in r²SCAN+U that is about 0.4 eV narrower."]}, "run_times": {"this_property": ["Our DFT code, r²SCAN+U single point with Bader charges (26 atoms, 160 k-points, spin-polarised): 94 s on 16 vCPUs (AMD EPYC)."]}}